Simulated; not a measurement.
{"reaction": "[CeF₄(H₂O)₄] + F⁻ ⇌ [CeF₅(H₂O)₂]⁻ + 2 H₂O", "what": "Binding of F⁻, to give Ce(IV) with 5 × fluoride, at a net charge of −1", "ligand": {"name": "fluoride", "as_a_neutral_molecule": "HF", "SMILES_without_its_movable_protons,_and_with_its_donors_numbered": "[F-:1]"}, "about": "An equilibrium in water at 25 °C and infinite dilution, of the sort that decides what wet etches, cleans and polishes dissolve and keep in solution. A complex here has one central atom, and is given in its lowest form found, with whatever number of bound waters that has. Ions and ligands are crossed to fill series, so many of these species would really precipitate, polymerise or react further, or form too slowly to be seen, and none of that is considered.", "series": ["Binding of F⁻, to give M(IV) with 5 × fluoride, at a net charge of −1", "Binding of L, with a charge of −1, to give Ce(IV) with 5 × L, at a net charge of −1", "Binding of F⁻, to give Ce(IV) with n × fluoride, at a net charge of +4 − n"], "method": {"solvent": "There are two models of the water, both inside a continuum. The fuller one gives each solute 12 explicit outer waters, beyond any that are bound to its centre. The other has no outer waters. The continuum has no hydrogen bonds, and hydrates small or highly charged ions too weakly, so without outer waters a reaction that neutralises charge is often too favourable by many powers of ten.", "structures": "The learned potential OrbMol-v2, with a cheap continuum and corrections from DFT, searched the number of bound waters, the donors, the protons' places, the shape and the conformation. The lowest forms were then relaxed in B3LYP-D4 by PySCF, in C-PCM water with SMD's radii, with def2-SVP on H to F, def2-TZVP on heavier atoms (less the main groups' f functions), and diffuse functions on N, chalcogens and halogens. They were ranked by their free energy in ωB97M-V, the main method, less 8 kJ/mol for each bound water, which is our estimate of its gain from outer waters. The lowest was given outer waters, as were any close second and any likely form with one or two more bound waters, which may last only among outer ones. The lowest of those was then taken, by that method and the potential's vibrations, or by DFT's own where those were in doubt. It's used in every method. The model with no outer waters uses the form from which that cluster was begun, which needn't be its own lowest. Except under its clusters, a species is described below as it is with no outer waters.", "outer_waters": "The learned potential searched about 250 arrangements of the outer waters on that form, and B3LYP-D4 relaxed the whole of the likeliest cluster in which the solute keeps its protons and ligands. Its vibrations are from one-sided differences of DFT's forces, less the potential's estimate of their anharmonic error. A solute X has the chemical potential of X(H₂O)₁₂, less that of (H₂O)₁₂ at a twelfth of the liquid's concentration. One minimum so stands for the liquid's many arrangements. Bound waters may come off as it relaxes, which leaves more than 12 outer ones, and those further ones are subtracted at water's own chemical potential. The solute's conformation isn't searched again among the waters, so it may keep an inner hydrogen bond that they would really open. A free ligand, or an ion with only water's ligands, usually has the mean of two or three independent searches. Any CCSD(T) value with outer waters is ωB97M-V's, plus what CCSD(T) changes in the reaction without them, in which each proton is for this counted as H₃O⁺ less H₂O. There is none if a species has another form among the waters.", "free_energies": "All methods share the terms for nuclear motion: a rigid rotor with B3LYP-D4's unscaled harmonic vibrations, from differences of its forces, with Grimme's free-rotor entropy for modes under about 100 cm⁻¹. Small imaginary wavenumbers, which waters' nearly free turns often give, count as real. The terms include the spin's multiplicity and the symmetry number, which for a complex and its clusters is that of its donors on the nearest ideal polyhedron, halved if it's chiral and its ligand isn't. A linear complex has the whole molecule's, if that is larger. Other forms, conformers and orbital degeneracy aren't counted. Solutes are at 1 mol/L, and water is the pure liquid.", "stand_ins": "So it searched again, with a closed-shell element standing in for the centre, for the forms and outer waters of [CeF₄(H₂O)₄], and for the forms and outer waters of [CeF₅(H₂O)₂]⁻. DFT relaxed both results with the real element, and the second was taken if it was clearly lower or a new form.", "energies": "Final energies are single points by PySCF, in the def2-TZVPD basis with density fitting, in SMD's continuum of water at 25 °C, with SMD18's radii for Br and I and at least 2 Å for each metal. Elements past Kr have def2's scalar-relativistic core potentials, and there is no other relativity, no spin–orbit coupling and no counterpoise correction. The second continuum is C-PCM, with 1.2 times the van der Waals radii (1.32 Å for H, and at least 2.4 Å for metals) and no surface tensions. The values in a vacuum are on the same structures. There most ions with two or more negative charges don't bind their last electrons, which only the basis holds in. Ce has def2-TZVP, with no diffuse functions.", "water": "With outer waters, a water molecule's chemical potential is the step from (H₂O)₁₂ to (H₂O)₁₃, by the means of about 16 searches of each. Without them, it's that of one molecule in the continuum, at 55.34 mol/L.", "properties": "Charges, spins and Wiberg's bond orders are of ωB97M-V's orbitals in SMD, in intrinsic atomic orbitals that are built on the free atoms' Hartree–Fock orbitals. The frontier levels are that calculation's too, where the lowest empty one is often a diffuse state, and the dipole is about the centre of mass.", "tests": "Of 464 species that were searched again with twice the starts, 13 came out over 14 kJ/mol lower with outer waters, which is 2.5 powers of ten in a constant, and 13 as much higher. The largest fall was 25 kJ/mol. Of 925 searches of outer waters on ions that had several, 1 ended over 25 kJ/mol above their middle one, or the lower of two. Such a stray is left out, but wouldn't be noticed in a complex with a ligand, which nearly always has only one. In 189 reactions with no outer waters, ωB97M-V/def2-QZVPPD was 2.9 kJ/mol from the main method on average (4.2% of their free energies' mean size). In 189 reactions with no outer waters, ωB97M-V by Psi4 was 0.9 kJ/mol from the main method on average (1.3% of their free energies' mean size).", "runs": "The runs below include those on rival forms, whose warnings needn't apply to the forms that are used."}, "results": [{"model": "with 12 outer waters", "equation": "[CeF₄(H₂O)₄] + F⁻ ⇌ [CeF₅(H₂O)₂]⁻ + 2 H₂O", "known_error": "Against 553 binding constants that were measured, or follow from measured constants, ωB97M-V's values with 12 outer waters were 2.5 powers of ten off on average (50% of their mean size), with a mean error of +1.8. The other methods' average misses were: PBE0-D3(BJ) 3.3, r²SCAN-D4 2.9, CCSD(T) 2.5 (on 131). Between like-charged cases that differ only in the ion or the ligand, the 2741 changes were off by 67% of their measured mean size, and 92% of the 1754 of a power of ten or more had the right sign. Within one oxidation state, the 2708 changes were off by 67% of their measured mean size, and 92% of the 1736 of a power of ten or more had the right sign. The check of ωB97M-V, whose marks were 2 powers of ten, 50% and 85%, was missed. For the 270 with a ligand that we class, like this one, as binding by one donor, the mean error was +0.3, with a standard deviation of 1.9. For the 16 with this case's charges, the mean error was −0.1, with a standard deviation of 2.0. For the 44 with this ligand, the mean error was +0.1, with a standard deviation of 1.5. Too few have this ion to give an error for those.", "scatter": "Independent searches of one solute's outer waters scatter by about 6 kJ/mol, which here is a standard deviation of about 1.5 in the value.", "log₁₀ K of binding": {"ωB97M-V": 2.0, "PBE0-D3(BJ)": 3.7, "r²SCAN-D4": 2.2}, "agreement": "The 3 methods agree in sign, and span 1.7, or 85% of ωB97M-V's value. They share the structures and the model of the water, whose errors aren't in that spread."}, {"model": "with no outer waters", "equation": "[CeF₄(H₂O)₄] + F⁻ ⇌ [CeF₅(H₂O)₂]⁻ + 2 H₂O", "known_error": "Against 553 binding constants that were measured, or follow from measured constants, ωB97M-V's values with no outer waters were 9.3 powers of ten off on average (185% of their mean size), with a mean error of +9.3. The other methods' average misses were: PBE0-D3(BJ) 10.0, r²SCAN-D4 10.1, LC-ωPBE-D3(BJ) 10.4, CCSD(T) 9.1 (on 188). Between like-charged cases that differ only in the ion or the ligand, the 2741 changes were off by 121% of their measured mean size, and 93% of the 1754 of a power of ten or more had the right sign. Within one oxidation state, the 2708 changes were off by 120% of their measured mean size, and 93% of the 1736 of a power of ten or more had the right sign. The check of ωB97M-V, whose marks were 2 powers of ten, 50% and 85%, was missed. For the 270 with a ligand that we class, like this one, as binding by one donor, the mean error was +6.9, with a standard deviation of 5.1. For the 16 with this case's charges, the mean error was +8.7, with a standard deviation of 4.2. For the 44 with this ligand, the mean error was +14.4, with a standard deviation of 3.7. Too few have this ion to give an error for those.", "log₁₀ K of binding": {"ωB97M-V": 17.5, "PBE0-D3(BJ)": 18.5, "r²SCAN-D4": 18.4, "LC-ωPBE-D3(BJ)": 18.2}, "agreement": "The 4 methods agree in sign, and span 1.0, or 6% of ωB97M-V's value. They share the structures and the model of the water, whose errors aren't in that spread.", "in_another_continuum": {"ωB97M-V in C-PCM": 18.3}}], "free_energy's_parts_kJ_per_mol": {"ωB97M-V energy in a vacuum": -220.3, "ωB97M-V SMD solvation": 155.1, "B3LYP-D4 nuclear motion, with spin and symmetry": -34.5, "total with no outer waters": -99.7, "ωB97M-V change to the model with outer waters": 88.4, "total with 12 outer waters": -11.3}, "species": [{"species": "[CeF₄(H₂O)₄]", "spin": "singlet", "coordination_number": 8, "shape": "dodecahedral", "bonds_to_the_centre": [{"donor": "F", "B3LYP-D4_lengths_Å": [2.135, 2.135, 2.138, 2.14], "ωB97M-V_bond_orders": [0.86, 0.86, 0.86, 0.85]}, {"donor": "H₂O", "B3LYP-D4_lengths_Å": [2.613, 2.617, 2.618, 2.635], "ωB97M-V_bond_orders": [0.28, 0.28, 0.28, 0.27]}], "ωB97M-V_charges_e": {"Ce": 1.35, "F, on average": -0.49, "H₂O, on average": 0.16}, "most_positive_proton": {"on": "O", "ωB97M-V_charge_e": 0.427, "B3LYP-D4_bond_length_Å": 0.971}, "ωB97M-V_levels_eV": {"highest filled": -11.974, "lowest empty": -1.209}, "ωB97M-V_dipole_D": 5.56, "ωB97M-V_SMD_solvation_energy_kJ_per_mol": -171.0, "B3LYP-D4_zero_point_energy_kJ_per_mol": 265.2, "symmetry_number": 4, "searched": {"relaxations by the learned potential": 528, "constitutions ranked by DFT": 29, "forms that DFT began to relax": 18}, "other_forms": [{"form": "[CeF₄(H₂O)₃]", "spin": "singlet", "shape": "pentagonal bipyramidal", "donors": {"F": 4, "H₂O": 3}, "free_energy_above_it_with_no_outer_waters_kJ_per_mol": {"ωB97M-V": -3.6, "PBE0-D3(BJ)": -10.4, "r²SCAN-D4": -2.3, "LC-ωPBE-D3(BJ)": -12.2}}, {"form": "[CeF₄(H₂O)₂]", "spin": "singlet", "shape": "octahedral", "donors": {"F": 4, "H₂O": 2}, "free_energy_above_it_with_no_outer_waters_kJ_per_mol": {"ωB97M-V": -8.4, "PBE0-D3(BJ)": -21.2, "r²SCAN-D4": -4.9, "LC-ωPBE-D3(BJ)": -25.4}}], "forms_compared_with_outer_waters": {"about": "Each is from its own search, and as DFT left it. Their free energies are by ωB97M-V and the learned potential's vibrations, and are unsure by about 10 kJ/mol. ", "forms": [{"form": "[CeF₄(H₂O)₄]", "spin": "singlet", "shape": "dodecahedral", "donors": {"F": 4, "H₂O": 4}, "free_energy_kJ_per_mol": 0}, {"form": "[CeF₄(H₂O)₂]", "spin": "singlet", "shape": "octahedral", "donors": {"F": 4, "H₂O": 2}, "free_energy_kJ_per_mol": 36}]}, "its_clusters_with_outer_waters": [{"hydrogen_bonds_given_to_the_outer_waters": 7, "hydrogen_bonds_taken_from_them": 7, "ωB97M-V_charge_on_them_e": 0.14, "B3LYP-D4_bonds_to_the_centre_Å": {"F": [2.115, 2.155, 2.168, 2.26], "H₂O": [2.513, 2.558, 2.576, 2.61]}, "ωB97M-V_chemical_potential_less_that_with_no_outer_waters_kJ_per_mol": -8.9}]}, {"species": "F⁻", "spin": "singlet", "ωB97M-V_most_negative_donor's_charge_e": -1.0, "ωB97M-V_levels_eV": {"highest filled": -10.196, "lowest empty": 3.901}, "ωB97M-V_dipole_D": 0.0, "ωB97M-V_SMD_solvation_energy_kJ_per_mol": -358.7, "B3LYP-D4_zero_point_energy_kJ_per_mol": 0.0, "symmetry_number": 1, "its_clusters_with_outer_waters": [{"hydrogen_bonds_given_to_the_outer_waters": 0, "hydrogen_bonds_taken_from_them": 5, "ωB97M-V_charge_on_them_e": -0.36, "ωB97M-V_chemical_potential_less_that_with_no_outer_waters_kJ_per_mol": -73.5}, {"hydrogen_bonds_given_to_the_outer_waters": 0, "hydrogen_bonds_taken_from_them": 4, "ωB97M-V_charge_on_them_e": -0.35, "ωB97M-V_chemical_potential_less_that_with_no_outer_waters_kJ_per_mol": -68.4}, {"hydrogen_bonds_given_to_the_outer_waters": 0, "hydrogen_bonds_taken_from_them": 4, "ωB97M-V_charge_on_them_e": -0.33, "ωB97M-V_chemical_potential_less_that_with_no_outer_waters_kJ_per_mol": -70.5}]}, {"species": "[CeF₅(H₂O)₂]⁻", "spin": "singlet", "coordination_number": 7, "shape": "pentagonal bipyramidal", "opposite_each_other": ["F and F", "F and H₂O", "F and H₂O"], "bonds_to_the_centre": [{"donor": "F", "B3LYP-D4_lengths_Å": [2.151, 2.151, 2.17, 2.17, 2.174], "ωB97M-V_bond_orders": [0.83, 0.83, 0.78, 0.78, 0.77]}, {"donor": "H₂O", "B3LYP-D4_lengths_Å": [2.61, 2.613], "ωB97M-V_bond_orders": [0.28, 0.28]}], "ωB97M-V_charges_e": {"Ce": 1.34, "F, on average": -0.53, "H₂O, on average": 0.15}, "most_positive_proton": {"on": "O", "ωB97M-V_charge_e": 0.425, "B3LYP-D4_bond_length_Å": 0.97}, "ωB97M-V_levels_eV": {"highest filled": -11.837, "lowest empty": -0.793}, "ωB97M-V_dipole_D": 6.62, "ωB97M-V_SMD_solvation_energy_kJ_per_mol": -313.0, "B3LYP-D4_zero_point_energy_kJ_per_mol": 140.6, "symmetry_number": 2, "searched": {"relaxations by the learned potential": 704, "constitutions ranked by DFT": 34, "forms that DFT began to relax": 19}, "other_forms": [{"form": "[CeF₅(H₂O)]⁻", "spin": "singlet", "shape": "octahedral", "donors": {"F": 5, "H₂O": 1}, "free_energy_above_it_with_no_outer_waters_kJ_per_mol": {"ωB97M-V": -8.5, "PBE0-D3(BJ)": -15.7, "r²SCAN-D4": -6.8, "LC-ωPBE-D3(BJ)": -17.8}}, {"form": "[CeF₅]⁻", "spin": "singlet", "shape": "trigonal bipyramidal", "donors": {"F": 5}, "free_energy_above_it_with_no_outer_waters_kJ_per_mol": {"ωB97M-V": 0.0, "PBE0-D3(BJ)": -12.6, "r²SCAN-D4": 2.9, "LC-ωPBE-D3(BJ)": -14.9}}], "B3LYP-D4_harmonic_wavenumbers_cm⁻¹": "41i 25 55 75 91 98 106 119 129 146 152 185 192 199 202 241 254 358 370 383 404 435 445 474 1550 1554 3762 3763 3845 3847", "B3LYP-D4_atoms_Å": "Ce 0.000 0.000 0.000; F -1.859 1.081 -0.006; F -1.053 -1.861 -0.370; F 1.884 -1.035 0.074; F 0.118 0.091 -2.165; F 0.650 1.190 1.700; O 1.215 2.168 -0.796; O -0.700 -1.136 2.246; H 1.167 2.929 -0.196; H -1.495 -1.689 2.202; H -0.840 -0.530 2.991; H 0.952 2.499 -1.669", "forms_compared_with_outer_waters": {"about": "Each is from its own search, and as DFT left it. Their free energies are by ωB97M-V and the learned potential's vibrations, and are unsure by about 10 kJ/mol. ", "forms": [{"form": "[CeF₅(H₂O)₂]⁻", "spin": "singlet", "shape": "pentagonal bipyramidal", "donors": {"F": 5, "H₂O": 2}, "free_energy_kJ_per_mol": 0}, {"form": "[CeF₅(H₂O)₃]⁻", "spin": "singlet", "shape": "dodecahedral", "donors": {"F": 5, "H₂O": 3}, "free_energy_kJ_per_mol": 11}, {"form": "[CeF₅(H₂O)]⁻", "spin": "singlet", "shape": "octahedral", "donors": {"F": 5, "H₂O": 1}, "free_energy_kJ_per_mol": 17}]}, "its_clusters_with_outer_waters": [{"hydrogen_bonds_given_to_the_outer_waters": 4, "hydrogen_bonds_taken_from_them": 8, "ωB97M-V_charge_on_them_e": -0.11, "B3LYP-D4_bonds_to_the_centre_Å": {"F": [2.158, 2.162, 2.17, 2.217, 2.228], "H₂O": [2.496, 2.589]}, "ωB97M-V_chemical_potential_less_that_with_no_outer_waters_kJ_per_mol": -9.4}], "the_first_cluster's_B3LYP-D4_atoms_Å": "Ce 0.000 0.000 0.000; F -1.797 0.918 -0.776; F -1.019 -1.904 -0.213; F 1.936 -0.785 0.541; F 0.427 -0.464 -2.126; F -0.094 1.757 1.366; O 1.546 1.849 -0.945; O -0.485 -0.851 2.296; H 1.262 2.718 -0.575; H -0.124 -1.754 2.508; H -0.177 -0.252 3.015; H 1.330 1.921 -1.908; O -1.302 3.236 -2.208; H -0.579 2.924 -2.786; H -1.579 2.425 -1.734; O 0.217 -4.275 0.313; H 1.078 -4.334 -0.166; H -0.211 -3.450 0.001; O 0.822 1.818 -3.611; H 0.541 0.911 -3.379; H 1.736 1.713 -3.962; O 5.755 -0.165 -0.702; H 6.501 -0.376 -1.283; H 5.102 -0.895 -0.845; O 0.303 1.226 3.962; H 1.244 1.221 4.194; H 0.261 1.646 3.074; O 2.671 -4.535 -0.929; H 2.573 -4.838 -1.845; H 3.100 -3.646 -1.001; O 2.654 -1.286 -3.455; H 1.802 -1.038 -3.035; H 3.016 -0.432 -3.782; O 0.504 -3.312 2.827; H 0.476 -3.738 1.928; H 1.445 -3.244 3.046; O 0.212 4.104 0.002; H -0.066 3.432 0.656; H -0.378 3.940 -0.770; O 3.743 -1.998 -1.066; H 3.420 -1.738 -1.968; H 3.104 -1.567 -0.455; O 4.295 1.981 -1.668; H 4.819 1.229 -1.302; H 3.405 1.908 -1.263; O 3.480 1.292 -4.149; H 4.074 1.592 -4.853; H 3.883 1.591 -3.289"}], "run_times": ["a search by a learned potential (OrbMol-v2, with a cheap continuum), with single points by B3LYP-D4 in C-PCM water in PySCF, 3 runs (3 to 18 atoms): 18 to 336 s each on 8 vCPUs (AMD EPYC).", "relaxation of the likeliest forms by B3LYP-D4 in C-PCM water, in PySCF, 5 runs (15 to 20 atoms): 287 to 1,436 s each on 8 vCPUs (AMD EPYC, Intel Xeon).", "a search by a learned potential (OrbMol-v2, with a cheap continuum), with single points and forces by B3LYP-D4 in C-PCM water in PySCF, 2 runs (18 to 20 atoms): 298 to 423 s each on 8 vCPUs (Intel Xeon).", "a search by a learned potential (OrbMol-v2, with a cheap continuum and a closed-shell stand-in for the centre), with single points and forces by B3LYP-D4 in C-PCM water in PySCF, 2 runs (18 to 20 atoms): 443 to 584 s each on 8 vCPUs (AMD EPYC).", "relaxation of the likeliest forms by B3LYP-D4 in C-PCM water, in PySCF (3 atoms): 17 s on 4 vCPUs (AMD EPYC).", "vibrations by B3LYP-D4 in C-PCM water, in PySCF, 2 runs (3 to 6 atoms): 5 to 130 s each on 4 vCPUs (AMD EPYC, Intel Xeon).", "def2-TZVPD single points in PySCF, in four functionals in SMD water, and in ωB97M-V also in C-PCM and a vacuum, 11 runs (1 to 17 atoms): 8 to 476 s each on 4 vCPUs (AMD EPYC, Intel Xeon).", "vibrations by B3LYP-D4 in C-PCM water, in PySCF, 5 runs (9 to 17 atoms): 124 to 537 s each on 16 vCPUs (AMD EPYC, Intel Xeon).", "a search for forms with more bound waters by a learned potential (OrbMol-v2, with a cheap continuum), with single points by B3LYP-D4 in C-PCM water in PySCF, 2 runs (18 to 20 atoms): 90 to 99 s each on 8 vCPUs (AMD EPYC).", "a search of outer waters by a learned potential (OrbMol-v2, with a cheap continuum), 8 runs (37 to 53 atoms): 409 to 994 s each on 32 vCPUs (AMD EPYC, Intel Xeon).", "relaxation with outer waters by B3LYP-D4 in C-PCM water, in PySCF, 13 runs (37 to 53 atoms): 219 to 2,317 s each on 16 vCPUs (AMD EPYC, Intel Xeon).", "a search of outer waters by a learned potential (OrbMol-v2, with a cheap continuum), with a closed-shell stand-in for the centre, 5 runs (45 to 53 atoms): 636 to 1,403 s each on 32 vCPUs (AMD EPYC, Intel Xeon).", "def2-TZVPD single points in PySCF, in three functionals in SMD water, 2 runs (51 to 53 atoms): 1,055 to 1,112 s each on 32 vCPUs (AMD EPYC, Intel Xeon).", "def2-TZVPD single points in PySCF, in three functionals in SMD water, 3 runs (45 to 48 atoms): 1,102 to 1,398 s each on 16 vCPUs (AMD EPYC).", "vibrations with outer waters by B3LYP-D4 in C-PCM water, in PySCF, 8 runs (37 to 53 atoms): 590 to 2,491 s each on 32 vCPUs (AMD EPYC, Intel Xeon).", "single point by B3LYP-D4 in C-PCM water, in PySCF (1 atoms): 10 s on 4 vCPUs (AMD EPYC).", "def2-TZVPD single points in PySCF, in three functionals in SMD water, 3 runs (37 atoms): 510 to 528 s each on 8 vCPUs (AMD EPYC).", "a search by a learned potential (OrbMol-v2, with a cheap continuum and a closed-shell stand-in for the centre), with single points by B3LYP-D4 in C-PCM water in PySCF (15 atoms): 211 s on 8 vCPUs (AMD EPYC)."]}